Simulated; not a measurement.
{"formula": "PdGaSi", "space_group": "F-43m", "property": "Bader charges", "method": {"name": "r²SCAN, with Bader's analysis of the density", "program": "our DFT code", "known_error": "In our tests on over 100 crystals, our DFT code's and VASP's mean charges of an element differed by 0.01 e in the median, and by about 0.3 e at most, in perchlorates, where our DFT code's match a calculation with all the electrons."}, "notes": ["A Bader charge is not an oxidation state: in a salt it's usually smaller, and in an alloy it also counts how the atoms share the space.", "Our own script averages the atoms' charges, and gives any maximum of the density on a bond between two like atoms of a non-metal or metalloid to those atoms.", "Electrons between the atoms, as in an electride, count as an atom's unless the density has a maximum there."], "structure": {"cell": {"a": 5.834}, "sites": [["Pd", "4a", 0, 0, 0], ["Ga", "4c", 0.25, 0.25, 0.25], ["Si", "4d", 0.75, 0.75, 0.75]], "relaxed_in": "r²SCAN", "starting_structure": "a calculated one from the Open Quantum Materials Database"}, "values": {"mean_charges_e": {"Pd": -0.99, "Ga": 0.62, "Si": 0.37}, "mean_basin_volumes_Å3": {"Pd": 19.3, "Ga": 14.1, "Si": 16.3}}, "ground_state": {"method": "r²SCAN", "program": "our DFT code", "energy_above_hull_meV_per_atom": 122, "magnetic_order": "none"}, "run_times": {"this_property": ["Our DFT code, r²SCAN single point with Bader charges (3 atoms, 16×16×16 k-mesh): 15 s on 4 vCPUs (Intel Xeon)."]}}